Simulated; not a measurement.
{"formula": "NiIr2S4", "space_group": "Fd-3m", "property": "band gap", "method": {"name": "HSE06, without phonons or spin–orbit coupling", "program": "dft", "known_error": "In our tests on 44 magnetic insulators of 3d metals, HSE06 missed the measured gap, mostly an edge of absorption, by 0.7 eV on average, and was usually too wide."}, "notes": ["Whether the gap is direct is judged in the zone of the magnetic cell, which is twice as large as the crystal's primitive cell and folds its bands.", "HSE06 can open a false gap in a magnetic chalcogenide, pnictide or intermetallic compound of V, Cr, Fe, Co or Ni that is really a metal, or make a real gap far too wide: in one of our tests three times the measured one.", "HSE06 with spin–orbit coupling isn't set up here for magnets.", "Spin–orbit coupling, which is left out, may change this gap.", "The remaining notes are on the crystal's structure and ground state.", "Without a U, r²SCAN can turn an insulating sulfide or selenide with moments into a metal, as r²SCAN did GaV₄S₈ in our tests, though most such metals had no gap in HSE06 either.", "r²SCAN can give a metal moments that are too large, or that the real one lacks, and can choose the wrong order."], "caution": "The crystal's structure or ground state is in some doubt; see the notes after the results.", "structure": {"origin_choice": 2, "cell": {"a": 9.769}, "sites": [["Ni", "8a", 0.125, 0.125, 0.125], ["Ir", "16d", 0.5, 0.5, 0.5], ["S", "32e", 0.2576, 0.2576, 0.2576]], "relaxed_in": "r²SCAN", "starting_structure": "a calculated one from the Open Quantum Materials Database"}, "values": {"band_gap_eV": 0.61, "gap_type": "indirect", "least_direct_gap_eV": 0.79, "band_gap_with_spin_orbit_eV": null, "sizes_of_the_largest_moments_within_atomic_spheres_μB": {"Ni": 1.43}}, "ground_state": {"method": "r²SCAN", "program": "dft", "energy_above_hull_meV_per_atom": 18, "band_gap_eV": 0.0, "band_gap_with_spin_orbit_eV": 0.0, "magnetic_order": "antiferromagnetic"}, "notes_on_the_results": {"notes": ["The structure was relaxed as a metal's, since r²SCAN leaves it no gap.", "The remaining notes are on the crystal's structure and ground state.", "In its magnetic order, a distortion strains the crystal by up to 0.4% and shifts atoms by up to 0.02 Å, which is averaged out in the structure that is given."]}, "run_times": {"this_property": ["HSE06 single point with band energies, 5 runs (28 atoms, 32 k-points, spin-polarised): from 85 s (bands at 5 k-points) to 2.5 min (bands at 6 k-points) on 32 vCPUs (AMD EPYC), summing to 8.8 min.", "PBEsol+U single point, 5 runs (28 atoms, 16 k-points, spin-polarised): 26 s to 1.8 min each on 4 vCPUs (AMD EPYC), summing to 6.2 min.", "PBEsol+U search for the lowest filling of the orbitals (28 atoms, 16 k-points, spin-polarised, light settings): 9.2 min on 16 vCPUs (AMD EPYC).", "PBEsol+U single point (28 atoms, 16 k-points, spin-polarised): 28 s on 4 vCPUs (AMD EPYC).", "Together these used 7.6 vCPU-hours."]}}